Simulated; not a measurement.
{"material": "amorphous SiO₂/largely crystalline HfO₂ with an oxide layer of 50% Gd and 50% Ho", "family": "dipole layers between amorphous silica and largely crystalline hafnia", "design": {"dopant": "Ho", "codopant": "Gd", "share": 50}, "added_cations_1e14_per_cm2": {"Gd": 3.63, "Ho": 3.63}, "method": "Learned potentials made this structure. NEP89 quenched the two films, and PET-MAD relaxed them, and then, with every mass set to 25 u, melted the middle of the stack at 5000 K, held it at 3200 K for 4.5 ps, cooled it to 1400 K in 9 ps and then to 100 K, and relaxed it. r²SCAN in VASP at 420 eV (PAW, Γ point, dipole correction) then relaxed it for up to 12 steps, towards 0.12 eV/Å. Atoms tagged 0 stayed where the potentials put them, and those tagged 2 moved as one body. A threshold shift is the vacuum step of a blank, which is the same stack with a layer of HfO₂, less this stack's. The learned potential is poor for open 4f shells, so it melted Y in place of Gd, and only the DFT relaxation tells the two apart. There Gd is trivalent, with its 4f electrons held in the core, so their levels are left out of the gap. The learned potential is poor for open 4f shells, so it melted Y in place of Ho, and only the DFT relaxation tells the two apart. There Ho is trivalent, with its 4f electrons held in the core, so their levels are left out of the gap. Our DFT code has no PAW file of Eu, Gd or Yb with 4f in the core, so VASP calculated these cells. The undoped ones are our DFT code's.", "check_against_measurements": "This method missed its check: for six elements, differences between mean shifts were 0.32 V off, where 0.25 was allowed and predicting no change gives 0.44. That supports a large change's direction, and not its size. The other quantities are unchecked. Measured with Gd alone, in other stacks: about −0.35 V from a cap of unknown dose, though +0.11 V without the gate's silicon overlayer (Caraveo-Frescas et al., Applied Physics Letters, 2012). No measured shift was compared for Ho.", "limits": "There is no silicon channel, gate metal or fixed charge, and the layer was put at the interface by hand. The potentials have no explicit long-range electrostatics. PET-MAD's energies favour large dipoles more than r²SCAN's do, so it probably exaggerates differences between layers. The slab's free faces can set its gap. The melt's height is fixed by an assumed volume for each oxide, which the added thickness mostly repeats.", "note": "This is one small glass. Its step scatters from glass to glass by 0.6 to 1.2 V, depending on the layer, so only the mean of many is a prediction. A state's shares are of its weight inside VASP's PAW spheres, and another division would give other shares.", "caution": "Some of these results are doubtful; see the notes after them.", "zero_of_the_shifts": "The blank only adds HfO₂ to HfO₂, which should shift nothing, yet its vacuum step lies 0.26 ± 0.05 V from that of the stack with no layer, for an unknown cause. So the zero of these shifts is unsure by about that much, and those from the blank were mostly more negative than the measured ones.", "threshold_shift_of_all_cells_V": {"mean": -0.358, "standard_error": 0.07, "cells": 127, "mean_from_the_stack_with_no_layer": -0.099}, "r2SCAN": {"vacuum_step_hafnia_less_silica_eV": -0.267, "slab_gap_eV": 4.318, "highest_filled_state_shares": {"Si": 0.0, "O": 0.91, "Hf": 0.06, "Gd": 0.01, "Ho": 0.01}, "lowest_empty_state_shares": {"Si": 0.2, "O": 0.47, "Hf": 0.02, "Gd": 0.16, "Ho": 0.14}, "threshold_shift_V": -1.242, "largest_force_left_eV_per_angstrom": 0.215, "dopants": {"Gd": {"effective_coordination_number": 5.5, "oxygen_bond_angstrom": 2.27, "share_of_its_oxygens_on_Si": 0.5, "share_of_its_oxygens_on_Hf": 0.59}, "Ho": {"effective_coordination_number": 5.35, "oxygen_bond_angstrom": 2.247, "share_of_its_oxygens_on_Si": 0.55, "share_of_its_oxygens_on_Hf": 0.45}}, "Si_O_Si_bridges": 39, "oxygens_on_one_Si": 18, "O_O_bonds": 0}, "structure_from_the_learned_potentials": {"cell_angstrom": [10.5, 10.5, 29.0], "elements": "Si O O O O O O Si O Si O O Si O Si Si O O O O O O O Si O Si Si Si O Si O O Si O Si O O O Si Si O O O O O O Si Si O O O O O O Si Si O O O O O Si Si O O O O Si O Si O Si O Hf Hf O Hf Hf Hf O O Hf Hf O O Hf Hf O Hf O O O O O O O Hf O Hf Hf O O O Hf O O O O O O Hf O O Hf O O O Hf O O O Hf O O O Hf O Hf O O O O O O O Hf Hf O Hf Hf O O O O O O Gd Ho Gd O O O O O O O O Gd Ho Ho Ho O Gd O", "tags": "00010101010100010110011010101001110000010110100111100011001011001011111012222121222122121121212221111221221122111111122222211221112121211221211111111111111111111111", "positions_angstrom": [[4.192, 7.309, 6.328], [10.113, 2.678, 7.004], [5.676, 0.878, 5.206], [3.99, 5.141, 12.189], [7.445, 2.252, 6.712], [4.269, 8.037, 16.387], [2.158, 2.069, 6.483], [5.756, 9.604, 11.359], [2.629, 6.923, 6.101], [1.616, 2.719, 12.565], [1.363, 6.406, 8.429], [2.151, 6.586, 11.123], [7.486, 5.762, 8.663], [6.693, 7.176, 8.55], [5.198, 10.013, 6.026], [8.361, 0.277, 9.859], [8.448, 8.192, 6.462], [7.77, 5.564, 10.233], [8.927, 7.865, 11.346], [10.499, 6.681, 6.061], [5.989, 3.708, 5.339], [3.827, 3.406, 10.093], [0.604, 8.356, 9.986], [3.377, 1.341, 7.279], [0.659, 9.069, 12.473], [1.363, 6.176, 6.801], [9.281, 2.078, 13.686], [5.959, 2.256, 6.089], [5.228, 8.566, 10.228], [1.162, 3.162, 7.165], [6.44, 9.789, 7.047], [8.752, 5.638, 12.704], [1.0, 6.771, 9.955], [9.595, 10.422, 10.849], [8.837, 1.728, 7.309], [5.156, 6.067, 5.969], [8.263, 9.516, 8.865], [6.666, 4.734, 7.709], [5.213, 7.354, 9.166], [6.027, 5.617, 16.31], [4.788, 8.552, 5.422], [6.014, 3.868, 11.359], [4.843, 5.904, 9.841], [4.737, 2.256, 7.189], [6.94, 0.218, 10.731], [1.644, 3.34, 8.72], [6.424, 5.077, 6.115], [5.819, 1.739, 15.49], [8.122, 2.366, 12.585], [2.751, 1.973, 13.455], [1.559, 4.295, 12.377], [8.926, 6.031, 7.979], [8.643, 1.626, 8.917], [3.774, 10.405, 6.695], [4.714, 4.609, 10.826], [8.906, 6.201, 11.248], [4.245, 7.67, 7.926], [7.83, 5.786, 5.614], [4.57, 0.216, 11.609], [1.404, 4.589, 6.478], [7.062, 4.339, 16.2], [10.152, 8.922, 11.204], [8.938, 6.659, 6.469], [8.978, 0.225, 6.697], [0.233, 2.041, 12.934], [2.813, 1.052, 8.776], [10.307, 5.838, 10.491], [2.586, 2.451, 9.677], [1.906, 1.955, 11.073], [2.476, 5.64, 12.421], [9.174, 0.604, 14.345], [8.029, 9.513, 7.255], [7.653, 9.127, 16.131], [9.436, 1.6, 23.367], [4.188, 9.434, 22.266], [0.689, 7.995, 23.79], [5.937, 1.599, 23.367], [8.948, 0.12, 16.236], [9.436, 6.85, 23.366], [4.051, 9.709, 20.139], [2.438, 8.317, 21.973], [7.686, 9.437, 22.269], [2.437, 6.846, 23.363], [4.128, 4.389, 20.113], [0.684, 5.554, 23.732], [0.687, 4.183, 22.264], [9.284, 5.62, 19.674], [7.682, 5.556, 23.739], [2.364, 0.578, 19.547], [0.703, 9.708, 19.979], [7.688, 2.749, 23.793], [2.467, 9.849, 17.882], [5.937, 3.069, 21.978], [6.35, 6.403, 14.927], [7.688, 7.998, 23.794], [4.186, 7.995, 23.792], [7.685, 4.186, 22.267], [2.532, 4.709, 18.04], [4.012, 8.461, 18.272], [5.931, 0.385, 19.709], [7.687, 9.732, 20.186], [2.437, 3.067, 21.972], [4.185, 2.746, 23.792], [2.526, 5.438, 15.935], [7.682, 0.307, 23.742], [9.425, 0.347, 21.782], [4.472, 5.085, 16.35], [7.594, 6.81, 19.935], [0.689, 2.745, 23.791], [2.432, 0.342, 21.781], [2.598, 5.805, 19.738], [9.78, 7.19, 18.502], [4.454, 6.841, 19.482], [4.069, 3.231, 18.232], [2.435, 1.919, 17.84], [2.574, 9.852, 14.339], [0.221, 9.502, 16.105], [0.687, 9.433, 22.265], [9.436, 8.321, 21.978], [5.932, 0.346, 21.782], [0.684, 0.304, 23.734], [4.187, 4.184, 22.265], [2.433, 5.592, 21.78], [9.508, 1.741, 17.545], [7.538, 1.613, 19.237], [5.937, 6.847, 23.366], [5.931, 5.596, 21.78], [6.057, 5.531, 19.629], [0.626, 1.775, 19.713], [2.13, 7.518, 18.916], [4.187, 0.304, 23.737], [9.266, 4.388, 18.046], [5.938, 8.32, 21.978], [4.318, 1.677, 19.511], [9.424, 5.596, 21.781], [7.787, 3.069, 17.711], [9.432, 0.629, 19.623], [9.436, 3.071, 21.978], [2.437, 1.597, 23.364], [0.654, 8.535, 17.945], [4.186, 5.553, 23.736], [9.167, 3.26, 14.766], [7.742, 4.314, 20.185], [0.714, 4.792, 20.032], [5.96, 2.726, 14.213], [1.334, 7.017, 16.401], [1.15, 8.299, 14.577], [5.844, 8.661, 14.96], [2.894, 1.143, 15.666], [6.169, 8.98, 12.75], [4.652, 2.288, 16.504], [2.311, 6.301, 13.9], [6.416, 6.433, 17.672], [7.204, 1.539, 16.335], [5.788, 9.535, 18.253], [5.981, 3.821, 18.423], [1.743, 3.682, 15.806], [6.083, 1.942, 12.194], [2.512, 10.479, 12.343], [7.539, 4.444, 13.981], [0.67, 3.267, 17.938], [9.372, 9.762, 18.167], [7.687, 8.285, 18.347], [5.104, 0.366, 15.004]]}, "structure_after_r2SCAN": {"cell_angstrom": [10.5, 10.5, 29.0], "elements": "Si O O O O O O Si O Si O O Si O Si Si O O O O O O O Si O Si Si Si O Si O O Si O Si O O O Si Si O O O O O O Si Si O O O O O O Si Si O O O O O Si Si O O O O Si O Si O Si O Hf Hf O Hf Hf Hf O O Hf Hf O O Hf Hf O Hf O O O O O O O Hf O Hf Hf O O O Hf O O O O O O Hf O O Hf O O O Hf O O O Hf O O O Hf O Hf O O O O O O O Hf Hf O Hf Hf O O O O O O Gd Ho Gd O O O O O O O O Gd Ho Ho Ho O Gd O", "tags": "00010101010100010110011010101001110000010110100111100011001011001011111012222121222122121121212221111221221122111111122222211221112121211221211111111111111111111111", "positions_angstrom": [[4.192, 7.309, 6.328], [10.113, 2.678, 7.004], [5.676, 0.878, 5.206], [3.818, 5.293, 12.189], [7.445, 2.252, 6.712], [3.953, 7.966, 16.247], [2.158, 2.069, 6.483], [5.659, 9.598, 11.324], [2.629, 6.923, 6.101], [1.378, 2.696, 12.542], [1.363, 6.406, 8.429], [2.002, 6.638, 11.071], [7.486, 5.762, 8.663], [6.693, 7.176, 8.55], [5.198, 10.013, 6.026], [8.257, 0.304, 9.845], [8.448, 8.192, 6.462], [7.712, 5.543, 10.228], [8.837, 7.854, 11.352], [10.499, 6.681, 6.061], [5.989, 3.708, 5.339], [3.862, 3.361, 10.218], [0.38, 8.34, 9.814], [3.377, 1.341, 7.279], [0.607, 9.123, 12.248], [1.363, 6.176, 6.801], [8.959, 2.031, 13.38], [5.959, 2.256, 6.089], [5.164, 8.544, 10.214], [1.162, 3.162, 7.165], [6.44, 9.789, 7.047], [8.636, 5.631, 12.714], [0.867, 6.785, 9.904], [9.453, 10.447, 10.853], [8.837, 1.728, 7.309], [5.156, 6.067, 5.969], [8.263, 9.516, 8.865], [6.666, 4.734, 7.709], [5.213, 7.354, 9.166], [5.678, 5.579, 16.063], [4.788, 8.552, 5.422], [5.939, 4.143, 11.556], [4.767, 5.909, 9.799], [4.737, 2.256, 7.189], [6.779, 0.2, 10.596], [1.644, 3.34, 8.72], [6.424, 5.077, 6.115], [5.493, 1.64, 15.286], [7.874, 2.277, 12.199], [2.328, 1.831, 13.539], [1.488, 4.279, 12.339], [8.926, 6.031, 7.979], [8.643, 1.626, 8.917], [3.774, 10.405, 6.695], [4.618, 4.735, 10.902], [8.823, 6.189, 11.261], [4.245, 7.67, 7.926], [7.83, 5.786, 5.614], [4.422, 0.155, 11.542], [1.404, 4.589, 6.478], [6.715, 4.308, 15.906], [10.019, 8.941, 11.076], [8.938, 6.659, 6.469], [8.978, 0.225, 6.697], [-0.094, 2.165, 12.66], [2.813, 1.052, 8.776], [10.208, 5.824, 10.472], [2.576, 2.445, 9.702], [1.854, 1.956, 11.066], [2.27, 5.702, 12.39], [8.919, 0.55, 14.048], [8.029, 9.513, 7.255], [7.471, 9.152, 15.847], [9.116, 1.719, 23.075], [3.868, 9.552, 21.974], [0.37, 8.113, 23.498], [5.617, 1.717, 23.075], [8.668, 0.246, 15.987], [9.116, 6.968, 23.074], [3.769, 9.818, 19.886], [2.118, 8.436, 21.681], [7.366, 9.555, 21.977], [2.118, 6.965, 23.071], [3.811, 4.475, 19.826], [0.364, 5.673, 23.44], [0.367, 4.302, 21.972], [8.972, 5.72, 19.4], [7.362, 5.675, 23.447], [2.062, 0.756, 19.305], [0.408, 9.831, 19.694], [7.368, 2.867, 23.501], [2.248, 9.979, 17.662], [5.618, 3.188, 21.686], [5.971, 6.358, 14.666], [7.369, 8.116, 23.501], [3.867, 8.114, 23.5], [7.366, 4.305, 21.975], [2.228, 4.841, 17.806], [3.727, 8.526, 18.108], [5.616, 0.497, 19.431], [7.361, 9.84, 19.903], [2.118, 3.185, 21.68], [3.865, 2.864, 23.499], [2.201, 5.71, 15.82], [7.362, 0.426, 23.45], [9.105, 0.466, 21.49], [4.134, 5.015, 16.164], [7.272, 6.867, 19.655], [0.37, 2.864, 23.499], [2.113, 0.461, 21.489], [2.292, 5.908, 19.482], [9.506, 7.325, 18.304], [4.163, 6.909, 19.244], [3.75, 3.353, 17.883], [2.086, 2.077, 17.585], [2.393, 9.587, 14.17], [0.082, 9.823, 15.938], [0.368, 9.552, 21.973], [9.116, 8.44, 21.686], [5.613, 0.465, 21.489], [0.364, 0.423, 23.442], [3.867, 4.303, 21.972], [2.114, 5.711, 21.488], [9.202, 1.863, 17.286], [7.237, 1.707, 18.981], [5.618, 6.965, 23.074], [5.611, 5.714, 21.488], [5.752, 5.571, 19.354], [0.311, 1.875, 19.446], [1.845, 7.658, 18.718], [3.868, 0.422, 23.445], [8.905, 4.5, 17.78], [5.618, 8.438, 21.686], [4.002, 1.762, 19.176], [9.105, 5.715, 21.488], [7.482, 3.134, 17.441], [9.118, 0.76, 19.351], [9.117, 3.189, 21.686], [2.118, 1.716, 23.072], [0.36, 8.691, 17.767], [3.867, 5.672, 23.444], [8.699, 3.151, 14.498], [7.429, 4.402, 19.917], [0.394, 4.9, 19.75], [5.691, 2.535, 13.952], [0.97, 7.256, 16.258], [0.646, 8.374, 14.385], [5.616, 8.595, 14.831], [2.64, 0.696, 15.718], [6.09, 8.975, 12.702], [4.323, 2.244, 16.256], [2.021, 6.433, 13.802], [6.109, 6.427, 17.394], [6.884, 1.514, 16.143], [5.461, 9.652, 17.961], [5.676, 3.853, 18.163], [1.11, 4.186, 15.635], [5.815, 2.005, 11.87], [2.395, 10.445, 12.302], [7.166, 4.437, 13.707], [0.34, 3.445, 17.607], [9.061, 9.888, 17.899], [7.382, 8.371, 18.082], [4.812, 0.207, 14.93]]}, "notes_on_the_results": {"known_limit": "Where our DFT code holds a lanthanide's 4f shell in the core, it uses pslibrary's PAW files with an added f projector. That projector was set by agreement with VASP, so a repeat in VASP isn't wholly independent. "}, "run_times": ["melt and quench of 2 cells with the learned potential PET-MAD, 64 runs (164 atoms): 2,110 to 5,670 s each on 4 vCPUs (AMD EPYC, Intel Xeon).", "r²SCAN relaxation in VASP, 128 runs (164 atoms): 1,532 to 10,243 s each on 16 vCPUs (AMD EPYC, Intel Xeon).", "HSE06 single point in VASP, 4 runs (164 atoms): 1,679 to 2,540 s each on 16 vCPUs (AMD EPYC, Intel Xeon)."]}